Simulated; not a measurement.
{"formula": "LiMnVO4", "space_group": "Cmcm", "property": "band gap", "method": {"name": "HSE06, without phonons or spin–orbit coupling", "program": "dft", "known_error": "In our tests on 44 magnetic insulators of 3d metals, HSE06 missed the measured gap, mostly an edge of absorption, by 0.7 eV on average, and was usually too wide."}, "notes": ["Whether the gap is direct is judged in the zone of the magnetic cell, which is twice as large as the crystal's primitive cell and folds its bands.", "Excitations within a partly filled d shell can absorb light far below this gap.", "The remaining notes are on the crystal's structure and ground state.", "r²SCAN+U can choose the wrong magnetic order, or give one to a crystal that really has none."], "values": {"band_gap_eV": 3.53, "gap_type": "indirect", "least_direct_gap_eV": 3.62, "sizes_of_the_largest_moments_within_atomic_spheres_μB": {"Mn": 4.21}}, "structure": {"cell": {"a": 5.781, "b": 8.685, "c": 6.302}, "sites": [["Li", "4c", 0, 0.3383, 0.25], ["Mn", "4a", 0, 0, 0], ["V", "4c", 0, 0.6442, 0.25], ["O", "8f", 0, 0.2445, 0.5296], ["O", "8g", 0.2372, 0.5195, 0.25]], "relaxed_in": "r²SCAN+U (U = 1.7 eV on Mn and 1 eV on V)", "starting_structure": "a measured one from the Crystallography Open Database"}, "ground_state": {"method": "r²SCAN+U", "program": "dft", "energy_above_hull_meV_per_atom": 0, "band_gap_eV": 2.49, "magnetic_order": "antiferromagnetic"}, "run_times": {"this_property": ["HSE06 single point with band energies (28 atoms, 24 k-points, bands at 5 k-points, spin-polarised): 77 s on 16 vCPUs (Intel Xeon)."]}}